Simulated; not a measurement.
{"title": "Selective deposition: binding and first reactions of aniline on amorphous SiO₂ with 4.1 Si–CH₃ per nm²", "notation": "A star marks what is bound to the surface.", "series": [{"series": "Selective deposition: aniline on each surface", "what_changes": "the surface"}, {"series": "Selective deposition: each inhibitor on amorphous SiO₂ with 4.1 Si–CH₃ per nm²", "what_changes": "the inhibitor"}], "method": {"slab": "The slab was cut from a glass that the learned potential PET-MAD-S 1.6 quenched from the melt, and that r²SCAN+rVV10 relaxed to zero stress. Its lower part is held, and the cut bonds there are capped with H or OH. That potential chose which silanols to condense, and annealed the top, and r²SCAN+rVV10 then chose among several forms. CH₃ took the place of every silanol's OH, and one Si bears two. For this record DFT relaxed all but the 34 held atoms of the slab's 113 (Si₂₉C₆H₂₄O₅₄), in a periodic cell of 12.05 by 12.04 Å at 91° (1.45 nm²) that is 32.5 Å high.", "dft": "Plane-wave PAW DFT, with a cutoff of 540 eV (around which the plane waves fade out), the Γ point alone, Gaussian smearing of 0.01 eV and a dipole correction. Each gas is one molecule in a box, at the same cutoff. Structures were converged on r²SCAN+rVV10's own forces, to 0.03 eV/Å unless a doubt says otherwise, by our optimiser, in which a learned potential only chooses the next point. Each energy is then a single point with a search for lower electronic states, magnetic ones included. The values in HSE06-D3(BJ), optB88-vdW, rev-vdW-DF2 and ωB97M-V are such single points on r²SCAN+rVV10's structures, and not those methods' own minima or saddles.", "search_for_poses": "Poses of the whole molecule were proposed by the learned potential PET-MAD-S 1.6.0 and another learned potential, from 240 starts and by brief heating. DFT relaxed 6 of the lowest. The bound state is the lowest that stayed whole, of those and of the reactions' own starts, and a lower one may exist.", "search_for_reactions": "The sorts of reaction were chosen by rule, from the molecule's groups and the face's sites. Each was searched with the potential PET-MAD (PET-MAD-S 1.6, learned from r²SCAN without spin), with D3(BJ) added, from many docked starts at a few sites of each kind and from the lowest poses, by climbing from half-made bonds and by driving them. A second search with a learned potential proposed further paths. DFT followed the likeliest paths of the likeliest sorts, going by their tops and by how firmly their products are held. A product is its own path's, and a lower one may lie at another site. A saddle has a negative curvature in DFT, and was followed down on both sides. No barrier was searched for between the gas, the bound state and a path's own start, unless its outcome or doubts say so. A lower path, or another reaction altogether, may exist.", "warnings": "The optimiser's points go through the program's interface for dynamics, which can warn of a trajectory's energy whenever the search jumps to an unrelated structure. A real change of electronic state at a given structure shows against its single point, and is then listed as a doubt.", "states": "All of these are r²SCAN+rVV10's, unless a key names another method. An atom's number is its place in the cell, and a bonded neighbour is any atom within about 1.3 times the sum of the covalent radii, which at a saddle can be a mere contact. Energies count from the surface before the step, with any arriving gas far away. An imaginary wavenumber is from DFT's curvature along a direction that the optimiser's model gave, so its size is a lower limit. A slab's gap and edges are those of the whole thin slab at its k-points, surface states and underside included, so they aren't the material's own. Where a molecule has no bound empty level, its LUMO is a state of its box. The dipole is the whole cell's, and is positive where its positive end is on top. Lists of vibrations hold the other atoms still, and so can give a smaller imaginary one. Positions are those of the molecule and the atoms that hold it, with the vacuum along +z."}, "known_errors": ["This method's transition states missed our check against measurements: r²SCAN+rVV10 put 18 of 19, mostly of small molecules on silicon and metals, lower against the gas than experiments do, and was off by 0.38 eV on average (76% of their mean size, or 3.7 decades in a rate at 250 °C), and rev-vdW-DF2 by 0.30 eV (59%). A second check judged r²SCAN+rVV10's mean errors by pass marks that we fixed beforehand. Its measurements are mostly of small molecules, and its desorptions mostly of weakly bound ones, near 200 K. The 55 free-energy barriers to desorption from metals were 22% off, mostly too high, which passes, but is no better than guessing one value for all (rev-vdW-DF2 was 30% off, mostly too low, and misses). Without Au and Ag r²SCAN+rVV10's error is 32%, which would miss. The 31 on bare oxides and graphite were 18% off, which passes (rev-vdW-DF2 was 29% off, and misses). The 20 prefactors of desorption were 1.5 decades off, mostly too high, which only just passes, but is no better than guessing one value for all. The 16 free-energy barriers to a first reaction on metals were 26% off, mostly too low, which misses (rev-vdW-DF2 was 26% off, mostly too low, and misses). The 14 free-energy barriers to a layer's decomposition on metals were 51% off, mostly too high, which misses, and is no better than guessing one value for all (rev-vdW-DF2 was 50% off, and misses). The worst was four times too high, in a perfect layer that left its fragments no free site, and 3 more layers gave no value. The 10 chances that a precursor reacts at a collision were 4.2 decades off, too high in 8, which misses, and is no better than guessing one value for all (rev-vdW-DF2 was 4.0 decades off, too high in 8, and misses). About half of those references are our estimates from the dose that saturates a face, whereas the calculation is for its best site. The 12 chances that H₂ or CH₄ reacts at a collision with a metal were 1.6 decades off, too high in 12, which passes (rev-vdW-DF2 was 1.0 decades off, too high in 10, and passes). The 43 full layers' densities were 27% off, which misses. On metals the outcome was right for 42 of 43 molecules that react on heating, and 18 of 27 that leave whole, which misses. Another 5 of its slowest cases hadn't ended. No rate was checked for a precursor of Mo, Ru or Hf, on a native oxide, or for any precursor on a layer.", "In r²SCAN+rVV10, 39 bound states moved by 0.02 eV on average (1% of the binding), and by 0.2 eV at most. The tops of 34 fastest reactions moved by 0.11 eV (11% of the barrier): four were lower by 0.1 to 0.5 eV, and three were higher, the worst by 0.8 and 1.2 eV. Once a slower reaction's top fell by 0.5 eV, which made it the fastest. Both searches share their potentials and their rules for sites, so they can miss the same path.", "Outside the rates, energies are electronic ones, extrapolated to no smearing, with no zero-point, thermal or entropy terms and no spin–orbit coupling. They hold for this slab and coverage, and the slab's size wasn't varied for this case.", "The face is one ideal slab, without steps, defects or impurities other than any that its description names, and it carries one such molecule in each cell.", "These are calculated steps on ideal slabs, and no forecast of whether or where a film grows, even where the methods agree. A rule that we built on such steps called 22 of 50 published cases of selective deposition rightly (44%), where always saying “no selectivity” gets 25.", "The methylated SiO₂ slab may not be in its lowest form. "], "doubts": ["This is one patch of 1.5 nm² of one glass, whose sites differ from each other and from other patches'. It has strained small rings, and hollows about 5 Å deep. Its CH₃ are crowded, so taking one off can also release strain."], "binding": {"value": {"quantity": "adsorption energy, which is negative where it binds. With its sign turned it's the barrier to desorption, if none lies in the way of adsorption", "eV": {"r²SCAN+rVV10": -0.83, "HSE06-D3(BJ)": -0.93, "optB88-vdW": -1.04, "rev-vdW-DF2": -0.76, "ωB97M-V": -0.92}, "agreement": "The slab's 5 methods with dispersion agree on the sign, and span 0.28 eV, or 34% of r²SCAN+rVV10's value."}, "relaxed_poses_above_the_lowest_in_r²SCAN+rVV10_eV": "0.00, 0.00, 0.00, 0.00, 0.07, 0.07. These are the relaxations' own energies, before any search for a lower magnetic state.", "held_by": "no bond or hydrogen bond, going by distances", "shortest_distances_Å": {"its H to the face's O": 2.39}, "states": {"the surface alone": {"bonded_neighbours_Å": {"O38": "Si34 1.63, Si45 1.64", "H111": "C110 1.09"}, "bader_charges_e": {"O38": -1.68, "H111": 0.02}, "gap_eV": {"r²SCAN+rVV10": 6.15, "HSE06-D3(BJ)": 6.98}, "band_edges_from_the_vacuum_eV": {"r²SCAN+rVV10": {"highest_filled": -7.25, "lowest_empty": -1.11}, "HSE06-D3(BJ)": {"highest_filled": -7.93, "lowest_empty": -0.94}}, "dipole_e_Å": 0.12}, "the free molecule": {"bonded_neighbours_Å": {"N114": "H121 1.01, H122 1.01, C115 1.39", "H122": "N114 1.01"}, "bader_charges_e": {"N114": -1.15, "H122": 0.39}, "homo_lumo_gap_eV": {"r²SCAN+rVV10": 4.29, "HSE06-D3(BJ)": 5.05}}, "the bound molecule": {"bonded_neighbours_Å": {"O38": "Si34 1.63, Si45 1.64", "H111": "C110 1.09", "N114": "H122 1.01, H121 1.01, C115 1.38", "H122": "N114 1.01"}, "bader_charges_e": {"O38": -1.68, "H111": 0.05, "N114": -1.17, "H122": 0.41, "sum over the atoms from the gas": 0.03}, "gap_eV": {"r²SCAN+rVV10": 3.71, "HSE06-D3(BJ)": 4.37}, "dipole_e_Å": -0.05}}, "vibrations": {"method": "r²SCAN+rVV10, harmonic, with imaginary wavenumbers written as negative", "moving_atoms": "C6H7N", "zero_point_energy_less_the_reactants_eV": 0.03, "wavenumbers_per_cm": [3648, 3545, 3183, 3169, 3160, 3155, 3140, 1646, 1633, 1616, 1528, 1496, 1379, 1361, 1317, 1195, 1174, 1131, 1061, 1048, 1014, 989, 973, 886, 841, 835, 765, 715, 634, 614, 539, 517, 426, 406, 378, 249, 125, 97, 60, 56, 43, 32]}, "positions_Å": "Si34 2.66 19.07 10.59; O38 3.96 19.07 11.58; Si45 4.80 20.44 11.91; C110 6.97 18.17 15.79; H111 6.17 17.45 15.59; N114 4.37 17.04 13.77; C115 3.83 16.31 14.82; C116 3.47 16.94 16.02; C117 3.01 16.20 17.09; C118 2.89 14.81 17.00; C119 3.24 14.18 15.82; C120 3.70 14.91 14.73; H121 4.38 16.59 12.87; H122 4.06 18.00 13.71; H123 3.57 18.02 16.09; H124 2.75 16.71 18.01; H125 2.53 14.24 17.85; H126 3.17 13.10 15.73; H127 3.99 14.41 13.82"}, "reactions": [{"sort": "scission of its N–H bond", "equation": "aniline → NHPh* + H*, by N–H scission, opening one of the face's Si–O bonds", "reacting_bonds": {"where_the_path's_search_began": "with the molecule's H brought to an O atom bonded to two Si, and its N to a Si atom bonded to four O, across the bond between those", "bonds_to_form": ["H122–O89", "N114–Si62"], "bonds_to_break": ["N114–H122", "O89–Si62"]}, "outcome": "One saddle was found on the path. At the path's start the molecule had already made a five-fold adduct with the face. Driven back in DFT, that crossed a saddle at about -0.51 eV in r²SCAN+rVV10, which isn't clearly above the rest of the path.", "doubts": ["Some of these results are doubtful; see the notes after them."], "values": [{"quantity": "barrier, from the bound molecule to the highest saddle", "eV": {"r²SCAN+rVV10": 1.28, "HSE06-D3(BJ)": 1.24, "optB88-vdW": 1.38, "rev-vdW-DF2": 1.28, "ωB97M-V": 1.33}, "agreement": "The slab's 5 methods with dispersion span 0.14 eV, or 11% of r²SCAN+rVV10's value."}, {"quantity": "energy of the highest saddle, from the reactants apart", "eV": {"r²SCAN+rVV10": 0.45, "HSE06-D3(BJ)": 0.31, "optB88-vdW": 0.34, "rev-vdW-DF2": 0.52, "ωB97M-V": 0.41}, "agreement": "The slab's 5 methods with dispersion agree on the sign, and span 0.21 eV, or 47% of r²SCAN+rVV10's value."}, {"quantity": "reaction energy with all the products on the surface, from the reactants apart", "eV": {"r²SCAN+rVV10": -0.45, "HSE06-D3(BJ)": -0.54, "optB88-vdW": -0.42, "rev-vdW-DF2": -0.22, "ωB97M-V": -0.5}, "agreement": "The slab's 5 methods with dispersion agree on the sign, and span 0.32 eV, or 71% of r²SCAN+rVV10's value."}], "notes": ["Where two minima follow each other on the path, the saddle between them wasn't located. They can differ in conformation or in bonding."], "states": [{"state": "the path's start", "is": "a minimum", "energy_eV": -0.63, "lengths_Å": {"H122–O89": 2.17, "N114–Si62": 2.02, "N114–H122": 1.02, "O89–Si62": 1.7}, "bonded_neighbours_Å": {"Si62": "O68 1.66, O49 1.68, O56 1.69, O89 1.70, N114 2.02", "O89": "Si75 1.60, Si62 1.70", "N114": "H122 1.02, H121 1.02, C115 1.45, Si62 2.02", "H122": "N114 1.02"}, "bader_charges_e": {"Si62": 3.33, "O89": -1.68, "N114": -1.25, "H122": 0.43, "sum over the atoms from the gas": 0.08}, "gap_eV": {"r²SCAN+rVV10": 5.12, "HSE06-D3(BJ)": 5.93}, "dipole_e_Å": 0.35}, {"state": "the saddle", "is": "a saddle", "energy_eV": 0.45, "lengths_Å": {"H122–O89": 1.08, "N114–Si62": 1.85, "N114–H122": 1.47, "O89–Si62": 1.94}, "angles_deg": {"N114–H122–O89": 129, "Si62–O89–H122": 80, "H122–N114–Si62": 76, "O89–Si62–N114": 75}, "imaginary_wavenumber_per_cm": 497, "bonded_neighbours_Å": {"Si62": "O68 1.64, O56 1.65, O49 1.67, O89 1.94, N114 1.85", "O89": "H122 1.08, Si75 1.63, Si62 1.94", "N114": "H121 1.02, C115 1.43, Si62 1.85", "H122": "O89 1.08"}, "bader_charges_e": {"Si62": 3.32, "O89": -1.56, "N114": -1.48, "H122": 0.61, "sum over the atoms from the gas": -0.06}, "gap_eV": {"r²SCAN+rVV10": 4.84, "HSE06-D3(BJ)": 5.53}, "dipole_e_Å": 0.23}, {"state": "intermediate 1", "is": "a minimum", "energy_eV": 0.42, "lengths_Å": {"H122–O89": 0.98, "N114–Si62": 1.8, "N114–H122": 1.89, "O89–Si62": 2.01}}, {"state": "the path's end", "is": "a minimum", "energy_eV": -0.45, "lengths_Å": {"H122–O89": 0.97, "N114–Si62": 1.7, "N114–H122": 3.21, "O89–Si62": 3.3}, "bonded_neighbours_Å": {"Si62": "O56 1.60, O68 1.62, O49 1.65, N114 1.70", "O89": "H122 0.97, Si75 1.61", "N114": "H121 1.01, C115 1.40, Si62 1.70", "H122": "O89 0.97"}, "bader_charges_e": {"Si62": 3.32, "O89": -1.52, "N114": -1.61, "H122": 0.67, "sum over the atoms from the gas": -0.11}, "gap_eV": {"r²SCAN+rVV10": 4.32, "HSE06-D3(BJ)": 5.0}, "dipole_e_Å": 0.07}], "vibrations_at_its_top": {"method": "r²SCAN+rVV10, harmonic, with imaginary wavenumbers written as negative", "moving_atoms": "C6H7NOSi", "zero_point_energy_less_the_reactants_eV": -0.05, "wavenumbers_per_cm": [3472, 3192, 3176, 3166, 3161, 3146, 2085, 1635, 1621, 1522, 1489, 1377, 1361, 1297, 1254, 1198, 1179, 1154, 1098, 1051, 1022, 1005, 983, 933, 921, 876, 847, 811, 785, 721, 696, 670, 635, 611, 581, 535, 483, 446, 427, 414, 346, 202, 193, 108, 90, 63, 41, -415]}, "positions_Å": {"the saddle": "O49 1.64 6.73 11.61; O56 1.53 4.42 12.59; Si62 1.61 5.99 13.10; O68 0.28 6.02 14.08; Si75 1.11 8.86 14.51; O89 2.05 7.75 13.78; N114 3.21 5.77 14.01; C115 3.22 4.75 15.00; C116 3.56 3.43 14.69; C117 3.50 2.45 15.67; C118 3.11 2.77 16.97; C119 2.80 4.09 17.28; C120 2.85 5.07 16.31; H121 3.95 5.62 13.32; H122 2.87 7.19 14.21; H123 3.85 3.17 13.68; H124 3.77 1.43 15.42; H125 3.07 2.00 17.73; H126 2.51 4.35 18.29; H127 2.62 6.10 16.55", "the path's end": "O49 1.75 6.85 11.71; O56 1.87 4.35 12.40; Si62 1.64 5.82 13.00; O68 0.17 5.88 13.68; Si75 0.80 9.18 14.33; O89 0.96 9.03 12.73; N114 2.88 6.23 14.09; C115 3.08 5.64 15.34; C116 2.76 4.30 15.56; C117 2.93 3.73 16.82; C118 3.43 4.49 17.87; C119 3.78 5.81 17.65; C120 3.61 6.39 16.40; H121 3.30 7.15 13.99; H122 1.19 8.23 12.22; H123 2.40 3.69 14.74; H124 2.67 2.69 16.96; H125 3.57 4.04 18.85; H126 4.19 6.41 18.45; H127 3.85 7.44 16.24"}, "notes_on_the_results": {"doubts": ["O89–Si62 parted between intermediate 1 and the path's end, where no saddle was located, so the saddles given are those of other parts of the step."]}}], "rates": {"about": "Rates are by transition-state theory, from each named method's energies on r²SCAN+rVV10's structures, with a value for each temperature. The spread is the range of the methods' logarithms. rev-vdW-DF2 and optB88-vdW are close kin, so their agreement shows little. Gases are ideal, with their translation, rigid rotation, symmetry number and spin. Calculated vibrations are r²SCAN+rVV10's harmonic ones, of the whole molecule and of the surface's light atoms that it engages. A small imaginary one counts as real, and any under 50 cm⁻¹ is raised to that. Every site is taken to cover 0.2 nm², to match the calculated one, to ignore its neighbours and to trap each molecule that strikes it while it's empty. Desorption follows from that by detailed balance. “At once” marks a constant over kT/h, about 10¹³ s⁻¹, where this theory fails and no spread is given. A reaction's rate is how fast an unreacted site is converted for good, if that were its only reaction. A product can fall back until its by-product leaves, or until a further step uses it up, which is assumed to take a second. Only the time that a site spends unreacted is counted, so a rate can exceed that step's. The rate includes the wait for a molecule, so it can't exceed the collisions, and methods that all reach that limit may still differ on the barrier. Tunnelling, other conformers and a weakly bound molecule's free gliding are left out, so the spread isn't the whole error. These are single steps on an ideal face, and not rates of growth.", "celsius": [150, 250, 350, 450], "gas_pressure_Pa": 10, "log10_collisions_with_a_site_per_second": [4.4, 4.4, 4.3, 4.3], "the_whole_molecule": {"vibrations": "calculated", "entropy_of_adsorption_J_per_mol_K_at_250_C_and_1_bar": -167, "desorption": {"log10_prefactor_per_second_at_250_C": 16.9, "arrhenius_activation_energy_eV_at_250_C": {"r²SCAN+rVV10": 0.72, "rev-vdW-DF2": 0.64, "optB88-vdW": 0.93, "HSE06-D3(BJ)": 0.81, "ωB97M-V": 0.8}, "log10_rate_constant_per_second": {"r²SCAN+rVV10": [8.3, 10.0, 11.1, 11.8], "rev-vdW-DF2": [9.2, 10.7, 11.7, 12.3], "optB88-vdW": [5.8, 8.0, 9.4, 10.4], "HSE06-D3(BJ)": [7.2, 9.1, 10.3, 11.2], "ωB97M-V": [7.3, 9.1, 10.4, 11.2], "spread": [3.4, 2.7, 2.3, 1.9]}}, "log10_share_of_sites_taken_if_it_did_not_react": {"r²SCAN+rVV10": [-3.9, -5.6, -6.7, -7.5], "rev-vdW-DF2": [-4.8, -6.3, -7.3, -8.0], "optB88-vdW": [-1.4, -3.6, -5.0, -6.1], "HSE06-D3(BJ)": [-2.8, -4.7, -6.0, -6.9], "ωB97M-V": [-2.9, -4.8, -6.0, -6.9], "spread": [3.4, 2.7, 2.3, 1.9]}}, "reactions": [{"equation": "aniline → NHPh* + H*, by N–H scission, opening one of the face's Si–O bonds", "note": "By r²SCAN+rVV10 at 150 °C its product mostly falls back, so its rate rests on the assumed further step, and would be higher if that is quicker.", "vibrations": "calculated", "over_its_transition_state_from_the_bound_molecule": {"log10_prefactor_per_second_at_250_C": 11.6, "arrhenius_activation_energy_eV_at_250_C": {"r²SCAN+rVV10": 1.18, "rev-vdW-DF2": 1.18, "optB88-vdW": 1.28, "HSE06-D3(BJ)": 1.14, "ωB97M-V": 1.23}, "log10_rate_constant_per_second": {"r²SCAN+rVV10": [-2.5, 0.2, 2.0, 3.3], "rev-vdW-DF2": [-2.5, 0.2, 2.0, 3.3], "optB88-vdW": [-3.7, -0.8, 1.2, 2.6], "HSE06-D3(BJ)": [-2.0, 0.6, 2.4, 3.6], "ωB97M-V": [-3.0, -0.3, 1.6, 3.0], "spread": [1.7, 1.4, 1.2, 1.0]}}, "log10_reverse_rate_constant_per_second": {"r²SCAN+rVV10": [2.8, 4.6, 5.9, 6.8], "rev-vdW-DF2": [4.6, 6.1, 7.2, 7.9], "optB88-vdW": [4.3, 5.9, 7.0, 7.7], "HSE06-D3(BJ)": [3.3, 5.0, 6.2, 7.1], "ωB97M-V": [2.6, 4.5, 5.8, 6.7], "spread": [2.0, 1.6, 1.4, 1.2]}, "log10_rate_of_first_reaching_its_product_per_site_per_second": {"r²SCAN+rVV10": [-6.4, -5.4, -4.7, -4.2], "rev-vdW-DF2": [-7.3, -6.1, -5.3, -4.7], "optB88-vdW": [-5.1, -4.4, -3.8, -3.4], "HSE06-D3(BJ)": [-4.7, -4.1, -3.6, -3.2], "ωB97M-V": [-5.9, -5.0, -4.4, -3.9], "spread": [2.6, 2.0, 1.7, 1.5]}, "log10_rate_per_site_per_second": {"r²SCAN+rVV10": [-9.1, -10.0, -10.6, -11.0], "rev-vdW-DF2": [-11.9, -12.2, -12.5, -12.6], "optB88-vdW": [-9.4, -10.2, -10.8, -11.2], "HSE06-D3(BJ)": [-8.0, -9.1, -9.8, -10.3], "ωB97M-V": [-8.5, -9.5, -10.1, -10.6], "spread": [3.9, 3.1, 2.7, 2.3]}}]}, "run_times": ["placing of the adsorbate's starts, by geometry alone: 4 s on 4 vCPUs (AMD EPYC).", "relaxations with a learned potential, and not DFT, 2 runs (127 atoms): 2 to 46 s each on one shared H100.", "anneals by molecular dynamics, and relaxations with a learned potential, and not DFT, 2 runs (127 atoms): 41 to 46 s each on one shared H100.", "search for poses with the learned potential PET-MAD-S 1.6.0 and D3 (127 atoms): 2,770 s on 16 vCPUs (AMD EPYC).", "r²SCAN+rVV10 relaxation, with the learned potential PET-MAD choosing the steps, 10 runs (113 to 127 atoms): 53 to 512 s each on 16 vCPUs (AMD EPYC, Intel Xeon).", "r²SCAN+rVV10 single point, with a search for lower electronic states, 9 runs (113 to 127 atoms): 59 to 366 s each on 16 vCPUs (AMD EPYC, Intel Xeon).", "r²SCAN+rVV10 relaxation of a molecule in the DFT code, with the learned potential PET-MAD choosing the steps (14 atoms): 25 s on 8 vCPUs (AMD EPYC).", "r²SCAN+rVV10 single point of a molecule in the DFT code, with a search for lower electronic states (14 atoms): 39 s on 8 vCPUs (AMD EPYC).", "search for the step's paths with the learned potential PET-MAD and D3(BJ) (127 atoms): 12,252 s on 16 vCPUs (AMD EPYC).", "first guesses at the step's saddles with the learned potential PET-MAD and D3(BJ) (127 atoms): 507 s on 16 vCPUs (Intel Xeon).", "searches for saddles and their ends with a learned potential, and not DFT, 3 runs (127 atoms): 29 to 377 s each on one shared H100.", "turning groups about their bonds, with no energies: 5 s on 4 vCPUs (AMD EPYC).", "checks of the proposed structures with the learned potential PET-MAD and D3(BJ) (127 atoms): 1,011 s on 8 vCPUs (AMD EPYC).", "r²SCAN+rVV10 search for saddles and their ends in the DFT code, with the learned potential PET-MAD choosing the steps (127 atoms): 1,603 s on 32 vCPUs (Intel Xeon).", "rev-vdW-DF2 single point of a molecule in the DFT code, with a search for lower electronic states (14 atoms): 20 s on 8 vCPUs (AMD EPYC).", "optB88-vdW single point of a molecule in the DFT code, with a search for lower electronic states (14 atoms): 19 s on 8 vCPUs (AMD EPYC).", "HSE06-D3(BJ) single point of a molecule in the DFT code, with a search for lower electronic states (14 atoms): 25 s on 8 vCPUs (AMD EPYC).", "ωB97M-V single point of a molecule in the DFT code, with a search for lower electronic states (14 atoms): 59 s on 8 vCPUs (AMD EPYC).", "rev-vdW-DF2 single point, with a search for lower electronic states, 2 runs (113 to 127 atoms): 35 to 98 s each on 16 vCPUs (AMD EPYC, Intel Xeon).", "optB88-vdW single point, with a search for lower electronic states, 2 runs (113 to 127 atoms): 36 to 136 s each on 16 vCPUs (AMD EPYC, Intel Xeon).", "HSE06-D3(BJ) single point, with a search for lower electronic states, 2 runs (113 to 127 atoms): 285 to 429 s each on 16 vCPUs (AMD EPYC, Intel Xeon).", "ωB97M-V single point, with a search for lower electronic states, 2 runs (113 to 127 atoms): 390 to 1,557 s each on 16 vCPUs (AMD EPYC, Intel Xeon).", "rev-vdW-DF2 single points on 3 structures in the DFT code, with a search for lower electronic states (127 atoms): 160 s on 16 vCPUs (Intel Xeon).", "optB88-vdW single points on 3 structures in the DFT code, with a search for lower electronic states (127 atoms): 136 s on 16 vCPUs (AMD EPYC).", "HSE06-D3(BJ) single points on 3 structures in the DFT code, with a search for lower electronic states (127 atoms): 533 s on 16 vCPUs (AMD EPYC).", "ωB97M-V single points on 3 structures in the DFT code, with a search for lower electronic states (127 atoms): 2,587 s on 16 vCPUs (Intel Xeon).", "r²SCAN+rVV10 force constants by finite differences in the DFT code, 7 runs (113 to 127 atoms): 211 to 987 s each on 16 vCPUs (AMD EPYC, Intel Xeon).", "r²SCAN+rVV10 force constants by finite differences in the DFT code (14 atoms): 373 s on 8 vCPUs (AMD EPYC).", "r²SCAN+rVV10 search for saddles and their ends in the DFT code, with the learned potential PET-MAD choosing the steps (127 atoms): 613 s on 16 vCPUs (Intel Xeon)."]}